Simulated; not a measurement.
{"formula": "Pb4IF7", "space_group": "Cmcm", "property": "refractive index and optical absorption", "method": {"name": "r²SCAN with spin–orbit coupling, by independent particles, with the shift that would give HSE06's gap without the coupling, and without excitons, local fields or phonons", "program": "dft", "known_error": "In our tests it missed 15 measured gaps of compounds of Tl, Pb or Bi by 0.4 eV on average, mostly too low, and eight refractive indices were 4% too high."}, "notes": ["Each transition is smeared by 0.1 eV, which limits how well an onset is placed.", "In our tests on five halides of Tl or Pb, HSE06's gap with the coupling was 0.4 to 1.0 eV narrower than the measured one.", "The remaining notes are on the crystal's structure and ground state.", "Without spin–orbit coupling, the gap in r²SCAN of a halide of Tl or Pb is typically about 10% too narrow.", "With spin–orbit coupling a gap in r²SCAN is usually too narrow, so it needn't be nearer the real one than the gap without."], "values": {"refractive_index_at_long_wavelengths": 2.05, "electronic_permittivity": 4.22, "refractive_index_at_589_nm": 2.14, "refractive_index_at_589_nm_by_polarisation": {"along a": 2.15, "along b": 2.09, "along c": 2.17}, "birefringence_at_long_wavelengths": 0.055, "birefringence_at_589_nm": 0.077, "abbe_number": 16, "onset_of_direct_absorption_at_1_per_μm_eV": 3.62, "onset_above_band_gap_eV": 0.2, "onset_of_direct_absorption_at_10_per_μm_eV": 3.96, "direct_absorption_at_589_nm_per_μm": 0, "efficiency_of_an_ideal_solar_cell_0.5_μm_thick_by_direct_absorption_percent": 0.7}, "structure": {"cell": {"a": 6.093, "b": 24.964, "c": 6.018}, "sites": [["Pb", "4c", 0, 0.0465, 0.25], ["Pb", "4c", 0, 0.4414, 0.25], ["Pb", "4c", 0, 0.6737, 0.25], ["Pb", "4c", 0, 0.848, 0.25], ["I", "4c", 0, 0.2502, 0.25], ["F", "4c", 0, 0.9387, 0.25], ["F", "8e", 0.2744, 0, 0], ["F", "16h", 0.2327, 0.3795, 0.5197]], "relaxed_in": "r²SCAN", "starting_structure": "a calculated one from the Materials Project"}, "ground_state": {"method": "r²SCAN", "program": "dft", "energy_above_hull_meV_per_atom": 2, "magnetic_order": "none"}, "notes_on_the_results": {"notes": ["Every transition is moved up by 0.50 eV, which without the coupling would make the least direct gap 4.26 eV, as in HSE06. The coupling narrows r²SCAN's least direct gap by 0.64 eV, to 3.12 eV, which the shift makes 3.62 eV. It narrows r²SCAN's band gap by 0.49 eV, and the same change turns the 3.92 eV in HSE06 into 3.42 eV.", "Some polarisation reaches 1 per μm at 3.62 eV, and at 3.89 eV all of them do, a spread of 0.27 eV. By axis, it is first reached at 3.62 eV along a, 3.89 eV along b and 3.62 eV along c.", "Up to 11 eV, the mean ε₂, smoothed, has peaks of 5.9 at 6.2 eV and 5.0 at 7.2 eV.", "Without the coupling, by the same functional and shift, absorption would reach 1 per μm at 4.26 eV, which is 0.34 eV above its band gap of 3.92 eV; the index at 589 nm would be 2.07; the Abbe number would be 21.3; a film's efficiency would be 0.0%."]}, "run_times": {"this_property": ["r²SCAN single point (24 atoms, 20 k-points): 23 s on 4 vCPUs (AMD EPYC).", "r²SCAN single point (24 atoms, 100 k-points): 17 s on 16 vCPUs (AMD EPYC).", "HSE06 single point with band energies (24 atoms, 15 k-points, bands at 9 k-points): 49 s on 16 vCPUs (AMD EPYC).", "r²SCAN+SOC single point with band energies (24 atoms, 20 k-points, with a search for the band edges over many further k-points): 78 s on 16 vCPUs (Intel Xeon).", "r²SCAN+SOC single point with independent-particle optics (24 atoms, 36 k-points, 972-point k-mesh for the optics, 178 empty bands): 54 min on 32 vCPUs (AMD EPYC).", "r²SCAN single point with independent-particle optics (24 atoms, 36 k-points, 972-point k-mesh for the optics, 89 empty bands): 3.6 min on 16 vCPUs (AMD EPYC).", "r²SCAN single point with independent-particle optics (24 atoms, 48 k-points, 89 empty bands): 14 min on 4 vCPUs (AMD EPYC).", "Together these used 31 vCPU-hours."]}}